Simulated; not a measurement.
{"formula": "TiNiGe", "space_group": "Pnma", "property": "band gap", "method": {"name": "HSE06, without phonons or spin–orbit coupling", "program": "dft", "known_error": "In our tests HSE06 closed several narrow gaps, of up to 0.3 eV, and an optical one of 0.75 eV. A zero can also be false where the real crystal has a lower symmetry."}, "notes": ["The remaining notes are on the crystal's structure and ground state.", "A real form can lie above another if it is made at high pressure or temperature. DFT can also misrank two forms, as r²SCAN puts rutile above anatase, and hcp Co above bcc."], "structure": {"cell": {"a": 6.23, "b": 3.723, "c": 7.093}, "sites": [["Ti", "4c", 0.0247, 0.25, 0.1874], ["Ni", "4c", 0.1373, 0.25, 0.5599], ["Ge", "4c", 0.2574, 0.25, 0.8795]], "relaxed_in": "r²SCAN", "starting_structure": "a calculated one from the Materials Project"}, "values": {"band_gap_eV": 0.0}, "ground_state": {"method": "r²SCAN", "program": "dft", "energy_above_hull_meV_per_atom": 48, "band_gap_eV": 0.0, "magnetic_order": "none"}, "notes_on_the_results": {"notes": ["The valence and conduction bands overlap, by at least 0.17 eV.", "The remaining notes are on the crystal's structure and ground state.", "The crystal lies 48 meV per atom above another structure of this formula, one built by analogy with a form of TiPtGe, in space group F-43m."]}, "run_times": {"this_property": ["HSE06 single point with band energies (12 atoms, 108 k-points, bands at 10 k-points): 3.7 min on 16 vCPUs (AMD EPYC)."]}}